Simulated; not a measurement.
{"formula": "Ba2SrSbO6", "space_group": "Fm-3m", "property": "magnetocrystalline anisotropy and orbital moments", "method": {"name": "r²SCAN with spin–orbit coupling, by second variation with a local stand-in for r²SCAN's exchange–correlation kernel in the spins' response", "program": "dft", "known_error": "On 20 ferromagnetic metals in our tests, given their measured structures and orders, it had the measured easy direction for 15 and the anisotropy constant within a factor of two for 10, but another order can reverse its sign."}, "notes": ["These values belong to the calculated collinear order, which may well not be the real one, and another order would have others.", "The finest k-mesh has 216 points, with 98 empty bands and a smearing of 0.1 eV.", "By its cubic symmetry the crystal has no anisotropy of second order.", "The remaining notes are on the crystal's structure and ground state.", "r²SCAN can give a metal moments that are too large, or that the real one lacks, and can choose the wrong order."], "caution": "The crystal's structure or ground state is in some doubt; see the notes after the results.", "values": {"anisotropy_constant_MJ_per_m3": null}, "structure": {"cell": {"a": 8.698}, "sites": [["Ba", "8c", 0.25, 0.25, 0.25], ["Sr", "4a", 0, 0, 0], ["Sb", "4b", 0.5, 0.5, 0.5], ["O", "24e", 0.2731, 0, 0]], "relaxed_in": "r²SCAN", "starting_structure": "a calculated one from the Open Quantum Materials Database"}, "ground_state": {"method": "r²SCAN", "program": "dft", "energy_above_hull_meV_per_atom": 61, "magnetic_order": "ferromagnetic"}, "notes_on_the_results": {"notes": ["None of the figures below is given as a value, since it is an oxide or a halide that comes out as a metal, which is often false and then spoils the anisotropy.", "Spin–orbit coupling is added to the collinear state by second variation. In r²SCAN the spin moments within atomic spheres are O 0.16 μB. The net spin moment gives μ₀M = 0.07 T.", "Orbital moments within atomic spheres, in second variation, with the spins along a, and positive where parallel to the atom's spin: O 0.002 μB.", "The remaining notes are on the crystal's structure and ground state.", "The crystal's carriers and moments are those of holes in its anions' p bands. A functional without exact exchange spreads such holes too far, and so can a hybrid on the same symmetric structure. A real crystal would probably trap them, on single anions or in bonds between two, and not be a magnetic metal."]}, "run_times": {"this_property": ["r²SCAN single point with force-theorem magnetic anisotropy (10 atoms, 6×6×6 k-mesh, spin-polarised): 77 s on 4 vCPUs (Intel Xeon)."]}}